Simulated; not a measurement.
{"formula": "Co2TeO3", "space_group": "C2/c", "property": "lattice thermal conductivity", "of": {"temperature_K": 600}, "method": {"name": "the phonons' Boltzmann equation with three-phonon, four-phonon and isotope scattering but none by spins, and wave-like tunnelling between branches, on forces from r²SCAN+U", "program": "The DFT code, phono3py 4.13 and FourPhonon 1.3, with our own scripts for the force constants", "known_error": "In our test of r²SCAN near 300 K on 7 crystals with such strongly damped phonons, it was typically a factor of 1.4 from the measured value, and mostly too low. None of those was a metal or a magnet, or held hydrogen."}, "notes": ["The crystal is taken as perfectly ordered, and any mixing of its elements on one kind of site, as in a solid solution, would usually lower the conductivity, and greatly if their masses differ widely.", "The conductivity is a mean over directions, for the perfect lattice as it is at 0 K, whether or not that survives to this temperature.", "The force constants were fitted to the forces in 58 randomly displaced supercells, with Born charges found by perturbation theory with PBEsol+U, on the crystal as relaxed in that, with a U of 3.32 eV on Co.", "The forces are those of the antiferromagnetic state that was calculated, at 0 K. Heat that the spins carry is left out, and so is their scattering of phonons. That scattering would lower the lattice's part, above all where the spins are disordered. In our test at 300 K, MnF₂, MnO and MnTe, and NiO and Fe₂O₃ with a U, came out at 0.7 to 1.4 times their measured conductivities, but Cr₂O₃ at 3.4 times.", "The strongest bonds set the cubic forces' share, which says little of a loosely held atom.", "The carriers' medians are weighted by the heat that each mode carries, and that of the free path needn't be the product of the other two. These medians follow whichever modes still carry the heat, so more scattering can raise them.", "The carriers' speed along a direction is only its part that way, and the figures that name no direction are of the mean.", "Branches are counted from the lowest at each wavevector.", "The phonons' mesh has 810 wavevectors, and a listed mode's share of the heat is that of all its equivalent wavevectors together. The modes nearest Γ also stand for the longer waves that the mesh misses, so their shares, and those of the lowest frequencies, depend on the mesh. The four-phonon rates are sampled at random, so the lifetime and share of a mode that is scattered mostly that way can be far off.", "Tunnelling between branches is in the conductivity, and is left out of the shares of the heat and of the medians.", "The heat capacity and the diffusivity too are the vibrations' alone.", "Wavevectors q are in the reciprocal axes of the conventional cell.", "The values leave out spin–orbit coupling.", "The remaining notes are on the crystal's structure and ground state.", "In our tests on oxides, the gap in r²SCAN with a U missed measured ones by 0.5 eV on average, and was about as often too wide as too narrow.", "r²SCAN+U can choose the wrong magnetic order, or give one to a crystal that really has none."], "caution": "Some of these results are doubtful; see the notes after them.", "structure": {"cell": {"a": 10.802, "b": 5.544, "c": 6.579, "beta": 121.24}, "sites": [["Co", "8f", 0.1817, 0.1299, 0.2776], ["Te", "4e", 0, 0.5805, 0.25], ["O", "4e", 0, 0.2216, 0.25], ["O", "8f", 0.2251, 0.4896, 0.3792]], "relaxed_in": "r²SCAN+U (U = 2.3 eV on Co)", "starting_structure": "a calculated one from the Alexandria database"}, "values": {"conductivity_W_per_m_K": 2.2, "conductivity_by_axis_W_per_m_K": {"a": 3.9, "b": 1.4, "c": 2.5}, "principal_conductivities_W_per_m_K": [1.1, 1.4, 4.0], "isotopically_pure_conductivity_W_per_m_K": 2.2, "conductivity_in_100_nm_grains_W_per_m_K": 1.8, "conductivity_by_axis_within_one_100_nm_grain_W_per_m_K": {"a": 3.1, "b": 1.1, "c": 2.0}, "frequency_below_which_heat_is_carried_in_100_nm_grains_cm-1": {"50%": 49, "90%": 157}, "percent_of_heat_by_the_lowest_three_branches_in_100_nm_grains": 73, "lattice_thermal_diffusivity_mm2_per_s": 0.78, "isochoric_heat_capacity_MJ_per_m3_K": 2.8, "heat_carriers": {"median_free_path_nm": 17, "median_speed_km_per_s": 2.4, "median_lifetime_ps": 5.9, "percent_of_heat_capacity_that_carries_half_the_heat": 0.65}, "heat_carriers_along_the_best_direction": {"median_speed_km_per_s": 2.4, "median_lifetime_ps": 6.3, "percent_of_heat_capacity_that_carries_half_the_heat": 0.4}, "heat_carriers_along_the_worst_direction": {"median_speed_km_per_s": 1.1, "median_lifetime_ps": 2.0, "percent_of_heat_capacity_that_carries_half_the_heat": 1.9}, "frequency_below_which_heat_is_carried_cm-1": {"50%": 43, "90%": 142}, "percent_of_heat_by_frequency_cm-1": {"0 to 25": 24, "25 to 50": 37, "50 to 75": 17, "75 to 100": 7, "100 to 125": 4, "125 to 150": 4, "150 to 175": 2, "175 to 200": 1, "200 to 225": 1, "over 225": 4}, "percent_of_heat_by_branch": {"1": 18, "2": 31, "3": 29, "4": 3, "5": 2, "6": 1, "7 to 36": 16}, "modes_that_carry_the_most_heat": [{"branch": 3, "at": "q = (0, 1/9, 1/9)", "equivalent_wavevectors": 4, "frequency_cm-1": 32, "speed_km_per_s": 4.6, "lifetime_ps": 16, "percent_of_heat": 3.6}, {"branch": 2, "at": "q = (0, 1/9, 0)", "equivalent_wavevectors": 2, "frequency_cm-1": 21, "speed_km_per_s": 3.0, "lifetime_ps": 44, "percent_of_heat": 2.6}, {"branch": 2, "at": "q = (1/5, 0, −1/9)", "equivalent_wavevectors": 2, "frequency_cm-1": 20, "speed_km_per_s": 3.0, "lifetime_ps": 46, "percent_of_heat": 2.5}, {"branch": 3, "at": "q = (0, 0, 1/9)", "equivalent_wavevectors": 2, "frequency_cm-1": 23, "speed_km_per_s": 4.5, "lifetime_ps": 19, "percent_of_heat": 2.2}, {"branch": 3, "at": "q = (1/5, 0, −1/9)", "equivalent_wavevectors": 2, "frequency_cm-1": 42, "speed_km_per_s": 6.1, "lifetime_ps": 10, "percent_of_heat": 2.2}, {"branch": 3, "at": "q = (1/5, 0, 0)", "equivalent_wavevectors": 2, "frequency_cm-1": 39, "speed_km_per_s": 5.8, "lifetime_ps": 11, "percent_of_heat": 2.1}, {"branch": 3, "at": "q = (1/5, 1/9, −1/9)", "equivalent_wavevectors": 4, "frequency_cm-1": 51, "speed_km_per_s": 5.4, "lifetime_ps": 6.7, "percent_of_heat": 2.0}, {"branch": 3, "at": "q = (1/5, 1/9, 0)", "equivalent_wavevectors": 4, "frequency_cm-1": 47, "speed_km_per_s": 5.2, "lifetime_ps": 7.1, "percent_of_heat": 2.0}], "heat_capacity_weighted_anharmonic_linewidth_percent_of_frequency": 6.4, "cubic_forces_at_classical_thermal_displacements_percent_of_harmonic": 26, "four_phonon_percent_of_heat_carrying_phonons_scattering": 16, "tunnelling_percent_of_conductivity": 16}, "ground_state": {"method": "r²SCAN+U", "program": "dft", "energy_above_hull_meV_per_atom": 250, "magnetic_order": "antiferromagnetic"}, "notes_on_the_results": {"notes": ["The direction of the lowest principal value lies 12° from the normal to a and b.", "The conductivity would be 21% higher without four-phonon scattering, and 2% lower in the relaxation-time approximation.", "Our own correction for the longest sound waves, which phono3py's mesh samples poorly, gives 11% of the conductivity.", "The grains' walls are taken to scatter every phonon. The conductivity in grains includes 0.35 W/(m K) of tunnelling, which was calculated again with the walls' scattering added to the modes' widths. The values by axis within one grain include tunnelling.", "Tunnelling isn't calculated again for the mean values without four-phonon scattering and with one isotope of each element, but is held at 0.35 W/(m K).", "By the fitted force constants, the lowest optical mode at Γ is 79 cm⁻¹, moving the atoms mostly along a, with 58% of its kinetic energy on Te, 32% on Co and 10% on O; and the lowest mode of the waves that double the cell, at q = (0, 0, 1/2), is 30 cm⁻¹, with 56% of its kinetic energy on Te, 31% on Co and 13% on O. Under 40 cm⁻¹ the fit can be off by tens of cm⁻¹, and can hide a weak instability. A mode can be low because its atoms are heavy, so these shares needn't show which atom is held most loosely.", "At 600 K its phonons are strongly damped. Heat then also shifts their frequencies, which is left out, and can change the value by a third or more.", "A separate calculation of its harmonic spectrum, by frozen waves, found no imaginary mode at its own wavevectors."]}, "run_times": {"this_property": ["Drawing of randomly displaced supercells: 3 s on 4 vCPUs (Intel Xeon).", "r²SCAN+U single point, 62 runs (spin-polarised): from 57 s (72 atoms, 2×2×2 k-mesh) to 5.6 min (120 atoms, 12 k-points) on 16 vCPUs (AMD EPYC), summing to 2.2 h.", "PBEsol+U single point, 4 runs (24 atoms, spin-polarised): from 7 s (18 k-points, light settings) to 16 s (24 k-points) on 4 vCPUs (AMD EPYC), summing to 44 s.", "PBEsol+U single point, 2 runs (24 atoms, spin-polarised): 18 s (120 k-points) and 21 s (128 k-points) on 16 vCPUs (AMD EPYC).", "PBEsol+U search for the lowest filling of the orbitals, 2 runs (24 atoms, 8 k-points, spin-polarised, light settings): 14 to 41 s each on 4 vCPUs (AMD EPYC).", "PBEsol+U relaxation (24 atoms, 60 k-points, spin-polarised, 10 steps): 29 s on 16 vCPUs (AMD EPYC).", "PBEsol+U single point with band energies, 3 runs (24 atoms, 120 k-points, spin-polarised): from 23 s (bands at 43 k-points) to 56 s (bands at 146 k-points) on 16 vCPUs (AMD EPYC), summing to 1.8 min.", "PBEsol+U DFPT permittivity and Born charges with their ground state (24 atoms, 72 k-points, further k-points of its own for the field's response, spin-polarised): 4.9 min on 16 vCPUs (AMD EPYC).", "phono3py and FourPhonon, phonon Boltzmann transport with three-phonon scattering and randomly sampled four-phonon processes, after a fit of force constants to given forces (12 atoms, 810 three-phonon q-points): 6.3 min on 16 vCPUs (AMD EPYC).", "Together these used 39 vCPU-hours."]}}